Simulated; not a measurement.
{"formula": "Ta2RhSe6", "space_group": "C2/m", "property": "electric field gradients and quadrupole couplings", "method": {"name": "r²SCAN+rVV10", "program": "dft", "known_error": "In our tests on 74 crystals, 83 quadrupole couplings of various elements lay typically 10% from the measured ones, and within 25% four times in five, though small ones can be far off."}, "notes": ["The gradients are for atoms at rest. Vzz is the tensor's principal value of largest size. A coupling is the size of eQVzz/h, for the isotope's tabulated quadrupole moment Q (Stone, IAEA, INDC(NDS)-0833, 2021). A site's number counts its element's sites in the structure's order.", "Spin–orbit coupling is left out, which can move the gradients at and beside Ta. In our tests it moved some heavy elements' by next to nothing, and Bi's in Bi₂Se₃ by over half."], "caution": "Some of these results are doubtful; see the notes after them.", "values": {"sites": {"Rh": {"Vzz_1e21_V_per_m2": 6.93, "asymmetry": 0.65}, "Ta": {"Vzz_1e21_V_per_m2": 7.22, "asymmetry": 0.81, "Vzz_axis": "at 77° to its shortest bond (to Se)", "isotope": "181Ta", "quadrupole_coupling_size_MHz": 553, "highest_NQR_line_MHz": 110}, "Se1": {"Vzz_1e21_V_per_m2": -13.6, "asymmetry": 0.18}, "Se2": {"Vzz_1e21_V_per_m2": -5.67, "asymmetry": 0.48}, "Se3": {"Vzz_1e21_V_per_m2": -5.89, "asymmetry": 0.07}}}, "structure": {"cell": {"a": 12.732, "b": 3.323, "c": 10.483, "beta": 117.08}, "sites": [["Rh", "2a", 0, 0, 0], ["Ta", "4i", 0.3226, 0, 0.7116], ["Se", "4i", 0.0049, 0, 0.2356], ["Se", "4i", 0.2144, 0, 0.1232], ["Se", "4i", 0.3391, 0, 0.4603]], "relaxed_in": "r²SCAN+rVV10", "starting_structure": "a calculated one from the Alexandria database"}, "ground_state": {"method": "r²SCAN+rVV10", "program": "dft", "energy_above_hull_meV_per_atom": 80, "magnetic_order": "none"}, "notes_on_the_results": {"notes": ["By Löwdin's projections, Ta's d orbitals hold 3.81 electrons, and dxy + dx²−y² − (dxz + dyz)/2 − dz² is +0.04, with z along the axis of Vzz. These counts move charge from anions to cations, so they compare only between sites with like neighbours, and to about 0.03 electron. A positive imbalance makes Vzz more positive, but uneven p orbitals, which aren't counted, often outweigh it.", "At Rh, Se1, Se2 and Se3, a coarser mesh of k-points may change the gradient by up to a quarter, or by 0.04 × 10²¹ V/m² where it is small.", "Where the asymmetry is near 1, Vzz's sign and axis say little."]}, "run_times": {"this_property": ["r²SCAN+rVV10 single point with electric field gradients, 2 runs (9 atoms): 26 s (1,080 k-points) and 40 s (2,100 k-points) on 16 vCPUs (Intel Xeon).", "r²SCAN+rVV10 single point (9 atoms, 432 k-points): 16 s on 16 vCPUs (AMD EPYC).", "Together these used 22 vCPU-minutes."]}}